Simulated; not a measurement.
{"formula": "AgNiCrF6", "space_group": "P-31c", "property": "refractive index and optical absorption", "method": {"name": "r²SCAN+U by independent particles, moved to HSE06's gap, without excitons, local fields, phonons or spin–orbit coupling", "program": "dft", "known_error": "We have no test on magnets, and in our tests on 54 other crystals with direct gaps over 1.2 eV, it missed the refractive index measured below the gap by 3% on average."}, "notes": ["In a magnet one shift for all transitions is crude, and those within an ion's own shell, which colour many such crystals, are missing.", "The onsets share the error of HSE06's gap. In our tests on 44 magnetic insulators of 3d metals, HSE06 missed the measured gap, mostly an edge of absorption, by 0.7 eV on average, and was usually too wide.", "Coordinates of k are in the reciprocal axes of the conventional cell.", "The remaining notes are on the crystal's structure and ground state.", "In our tests on five chlorides and bromides, the gap in r²SCAN with a U was up to 1.5 eV too narrow. We have tested no fluoride, whose gap may be several eV too narrow.", "r²SCAN+U can choose the wrong magnetic order, or give one to a crystal that really has none."], "caution": "The crystal's structure or ground state is in some doubt; see the notes after the results.", "structure": {"cell": {"a": 5.212, "c": 10.395}, "sites": [["Ag", "2b", 0, 0, 0], ["Ni", "2c", "1/3", "2/3", 0.25], ["Cr", "2d", "2/3", "1/3", 0.25], ["F", "12i", 0.0134, 0.3723, 0.6485]], "relaxed_in": "r²SCAN+U (U = 2.4 eV on Ni and 1 eV on Cr)", "starting_structure": "a calculated one from the Alexandria database"}, "values": {"refractive_index_at_long_wavelengths": 1.57, "electronic_permittivity": 2.46, "refractive_index_at_589_nm": 1.58, "refractive_index_at_589_nm_by_polarisation": {"across c": 1.59, "along c": 1.57}, "birefringence_at_long_wavelengths": 0.018, "birefringence_at_589_nm": 0.018, "abbe_number": 46, "onset_of_direct_absorption_at_1_per_μm_eV": 4.85, "onset_above_band_gap_eV": 0.2, "onset_of_direct_absorption_at_10_per_μm_eV": 5.0, "direct_absorption_at_589_nm_per_μm": 0, "efficiency_of_an_ideal_solar_cell_0.5_μm_thick_by_direct_absorption_percent": 0.0}, "ground_state": {"method": "r²SCAN+U", "program": "dft", "energy_above_hull_meV_per_atom": 27, "magnetic_order": "ferrimagnetic", "kind_of_order_is_decided_in_this_method": false}, "notes_on_the_results": {"notes": ["Every transition is moved up by 1.65 eV, which makes the least direct gap 4.72 eV, as in HSE06. The band gap in HSE06 is 4.65 eV, and without phonons nothing is absorbed between the two.", "The transition across r²SCAN+U's least direct gap, at a point near k = (0.65, −0.3, 0.32), is forbidden or nearly so: its Kane energy 2|p|²/m is under 0.01 eV. No transition at that point up to 3.0 eV higher has a mean Kane energy of 1 eV.", "The polarisations' onsets lie close together: their spread, from where one reaches 1 per μm to where all do, is 0.02 eV.", "Up to 12 eV, the mean ε₂, smoothed, has peaks of 1.0 at 5.1 eV, 0.65 at 6.1 eV, 0.73 at 6.6 eV and 3.0 at 9.5 eV.", "The remaining notes are on the crystal's structure and ground state.", "The magnetic order is undecided, since the lowest states are too close to rank with confidence.", "The gap depends on the order: in r²SCAN+U and on the same k-points, another state, with opposed spins and no net moment, has a gap that is 0.16 eV wider."]}, "run_times": {"this_property": ["HSE06 single point with band energies (18 atoms, 32 k-points, bands at 3 k-points, spin-polarised): 58 s on 16 vCPUs (AMD EPYC).", "r²SCAN+U single point with independent-particle optics, 2 runs (18 atoms, 196 k-points, spin-polarised): 24 s (1 k-point for the optics, 49 empty bands) and 12 min (74 empty bands) on 16 vCPUs (AMD EPYC).", "Together these used 3.6 vCPU-hours."]}}